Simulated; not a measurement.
{"formula": "Ca2CrN2", "space_group": "C2/m", "property": "orbital make-up of the electronic states", "method": {"name": "r²SCAN, with Löwdin's projections of the states", "program": "our DFT code", "known_error": "In our tests on 61 crystals, our DFT code and VASP agreed within 0.05 eV on a centre and 1 point on a share nine times in ten, but another choice of orbitals often changes a share by 10 to 60% of itself, and typically moves a centre by 0.1 eV, or by 0.3 for an early metal's d and 0.7 for a metal's p."}, "notes": ["Our DFT code projects the states on free atoms' orbitals, made orthogonal by Löwdin's method, and our own script averages over energy, so counts and shares are approximate.", "A shell's centre is the mean energy of the middle 80% of its filled states, over all its element's atoms, and its marks are the means around their 10% and 90% points. Its count includes its share of the bonds, so a formally empty shell has one too.", "What a shell has below the lowest energy that is counted, as in the 2s bands of N, O and F, is left out, so its count can be short.", "Energies are from the Fermi level, and states are counted down to −12 eV. A shell may have gaps between its marks, so its centre is a mean and needn't be a level. Weight in a distant band can pull a mark far out, and the centre too.", "Densities of states are of both spins, and are converged to about 5%, except beside narrow peaks and in dips. Those at the Fermi level are averaged over about 0.1 eV, so beside a steep edge they take in its tail.", "The rest of the states lies in shells that aren't named, such as most elements' outer s, or in no orbital, as between the atoms. Most metals' empty p shells aren't projected on, so their neighbours' counts and shares take in part of that weight.", "The empty d shell of Ca is projected on for the shares, and not for the counts.", "The d shell of Ca is wide enough to take in part of the neighbours' states, so its weight at the Fermi level can be too high.", "The remaining notes are on the crystal's structure and ground state.", "r²SCAN can give a metal moments that are too large, or that the real one lacks, and can choose the wrong order.", "r²SCAN puts the magnetic metals Cr, Fe and Co too low in energy beside many of their compounds, so this crystal's energy above the hull may be too high."], "caution": "The crystal's structure or ground state is in some doubt; see the notes after the results.", "structure": {"cell": {"a": 10.91, "b": 5.001, "c": 6.526, "beta": 119.14}, "sites": [["Ca", "4i", 0.0317, 0, 0.2732], ["Ca", "4i", 0.3226, 0, 0.8818], ["Cr", "4i", 0.3671, 0, 0.3704], ["N", "4i", 0.1951, 0, 0.1331], ["N", "4i", 0.4894, 0, 0.7057]], "relaxed_in": "r²SCAN", "starting_structure": "a calculated one from the Alexandria database"}, "values": {"filled_shells": {"Cr 3d": {"electrons_per_atom": 4.8, "centre_eV": -2.49, "lower_mark_eV": -5.1, "upper_mark_eV": -0.5}, "N 2p": {"electrons_per_atom": 4.4, "centre_eV": -4.03, "lower_mark_eV": -5.2, "upper_mark_eV": -2.9}}, "states_at_the_fermi_level_per_eV_per_atom": 0.16, "mean_states_per_eV_per_atom_in_ranges_from_the_fermi_level": {"−1.5 to 0 eV": 0.4, "−0.3 to 0 eV": 0.21, "0 to 0.3 eV": 0.31, "0 to 1.5 eV": 0.57}, "shares_at_the_fermi_level_percent": {"Cr 3d": 49, "Ca 3d": 27, "N 2p": 17, "the rest": 7}, "states_at_the_fermi_level_per_eV_per_atom_of_its_element": {"Ca 3d": 0.11, "Cr 3d": 0.4, "N 2p": 0.07}}, "ground_state": {"method": "r²SCAN", "program": "our DFT code", "energy_above_hull_meV_per_atom": 117, "magnetic_order": "antiferromagnetic"}, "notes_on_the_results": {"notes": ["Within 1.5 eV of the Fermi level the density of states, per eV and atom and averaged over about 0.1 eV, is highest (0.83) at +1.05 eV. Within 1.5 eV of the Fermi level it is lowest (0.15) at −0.05 eV.", "The remaining notes are on the crystal's structure and ground state.", "The ground state's bands, in r²SCAN, touch or overlap only slightly, and that functional can close a real gap."]}, "run_times": {"this_property": ["Our DFT code, r²SCAN single point with density of states, 2 runs (10 atoms, 384 k-points, 2,700-point k-mesh for the density of states, spin-polarised): 2.5 to 3.7 min each on 16 vCPUs.", "Of these, the runs added for the analysis of the shells (methods run: r²SCAN) used 60 vCPU-minutes.", "Of these, the runs added for the analysis of the Fermi level (methods run: r²SCAN) used 39 vCPU-minutes.", "A calculation may also rest on runs that weren't added for it."]}}